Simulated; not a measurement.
{"reaction": "SnMe(NMe2)3 + NH3 → Sn(NH2)(NMe2)3 + CH4", "what": "Exchange of Me in tris(dimethylamido)(methyl)tin with NH3, in the gas", "ligands": {"Me": "methyl", "NMe2": "dimethylamido", "NH2": "amido"}, "about": "Each species is calculated as one uncharged molecule in vacuum, in its lowest form found, whatever its form in a real solid, liquid or vapour. Molecules are chosen to fill series, and some have never been made.", "series": ["Exchange of X in Sn(NMe2)3X with NH3, in the gas", "Exchange of Me in SnMe(NMe2)3 with a co-reactant, in the gas"], "method": {"program": "The DFT code, in Gaussian basis sets, with all electrons and scalar relativity (X2C).", "structures": "Shapes, conformers and spins were searched with the learned potential OrbMol-v2. The lowest few of each spin were then relaxed in PBE0-D3(BJ), which also gave the harmonic vibrations. That used x2c-TZVPPall on C and H, and the energies' basis on other atoms.", "energies": "Single points on those structures, each with a search for lower electronic states, in x2c-TZVPPall (quadruple zeta from K on) with added diffuse functions, and with no counterpoise correction. Open shells are unrestricted, and so is a singlet where that lowers it. Each species has the spin that is lowest in ωB97M-V, which is the main method. ωB97M(2) is a double hybrid.", "CCSD(T)": "On restricted Hartree–Fock orbitals, in x2c-TZVPPall, plus MP2's change on going to x2c-QZVPPall with added diffuse functions. Hf to Hg instead have cc-pwCVTZ-PP and cc-pwCVQZ-PP, with core potentials. The valence is correlated, with any shells just under it, and the rest is frozen. It isn't extrapolated to a complete basis.", "thermal_terms": "An ideal gas at 1 bar, of rigid rotors with PBE0-D3(BJ)'s unscaled harmonic vibrations. The entropy of modes under about 100 cm⁻¹ is damped by Grimme's formula. Only one conformer counts, so entropies and free energies of floppy molecules are rough. All the methods share these terms, and the spin–orbit shift.", "charges_and_bond_orders": "Intrinsic charges and spin populations come from the DFT code's own form of intrinsic atomic orbitals, and bond orders are Wiberg–Mayer indices in similar orbitals.", "spin_orbit_coupling": "Its shift is that of self-consistent two-component PBE0, in a triple-zeta basis with spin–orbit core potentials on heavy atoms. A light degenerate radical has its first-order lowering instead, and a free F, Cl or Br atom has its hydride's shift plus that lowering (an atom's from the DFT code's built-in PBE atom)."}, "check_against_measurements": "This reaction counts as unchecked, as the check had too few cases like it. On 30 measured exchange enthalpies (nearly all the mean, per ligand, of replacing all of a centre's halides, methyls or hydrides with HF or water), ωB97M-V is off by a mean of 5 kJ/mol (11%), and passes the marks that were set beforehand.", "check_of_the_search": "Of 139 random reactions that were searched again, with 2.5 times the effort and other random starts, 0 of 263 species and 2 of 32 saddles came out over 4 kJ/mol lower. The largest fall in a barrier was 41 kJ/mol (13%). The reaction enthalpies moved by a mean of 0.1 kJ/mol (0.04%). That leaves out 1 whose repeat hadn't ended.", "products_less_reactants": {"enthalpy_at_298_K_kJ_per_mol": {"ωB97M-V": -18.6, "PBE0-D3(BJ)": -16.1, "r²SCAN-D4": -22.3, "ωB97M(2)": -21.0, "CCSD(T)": -20.4}, "agreement": "The 5 values agree on its sign. They span 6 kJ/mol, or 33% of ωB97M-V's.", "its_parts_kJ_per_mol": {"ωB97M-V electronic energy": -17.9, "spin–orbit shift": 0.1, "PBE0-D3(BJ) zero-point energy": -0.1, "heating to 298 K": -0.7}, "PBE0-D3(BJ)_entropy_at_298_K_J_per_mol_K": -12, "ωB97M-V_Gibbs_energy_at_1_bar_kJ_per_mol": {"298 K": -15, "500 K": -13, "700 K": -12}, "D3(BJ)_dispersion's_part_of_PBE0's_value_kJ_per_mol": 2.0}, "barrier": {"path": "One step, in the reactant's spin, in which one molecule of the co-reactant binds to the centre, and passes a hydrogen to the leaving ligand's donor atom. No other mechanism was searched, and one may be faster. Any complex of the two reactants isn't calculated here. Where a Lewis acid meets a base such as NH3 or H2O, the barrier from their complex can be higher by 100 kJ/mol or more.", "search": "It's the lowest found in 40 tries with the learned potential OrbMol-v2, refined in PBE0-D3(BJ). Only the potential's own saddle, which lies close by, was followed downhill to both sides.", "check_against_measurements": "This kind of step is unchecked, as the check had no such case. A check on 9 measured activation energies (of β-hydride elimination from alkyls of B, Al and Ga, and of the decay of SiH4, Si2H6 and GeH4) missed its marks, as only 5 gave a saddle in PBE0. With ωB97M-V added for such saddles, 9 of the same cases give one, and ωB97M-V is off by a mean of 10 kJ/mol (6.3%), and most on Si2H6, whose saddle lies under its products. Its changes between like molecules are 83% off, and too few are clear for a verdict.", "from_the_separate_reactants_to_the_saddle_without_tunnelling": {"enthalpy_at_298_K_kJ_per_mol": {"ωB97M-V": 163.8, "PBE0-D3(BJ)": 151.9, "r²SCAN-D4": 141.0, "ωB97M(2)": 167.6, "CCSD(T)": 168.1}, "agreement": "The 5 values agree on its sign. They span 27 kJ/mol, or 17% of ωB97M-V's.", "its_parts_kJ_per_mol": {"ωB97M-V electronic energy": 174.5, "spin–orbit shift": 0.2, "PBE0-D3(BJ) zero-point energy": -5.7, "heating to 298 K": -5.1}, "PBE0-D3(BJ)_entropy_at_298_K_J_per_mol_K": -158, "ωB97M-V_Gibbs_energy_at_1_bar_kJ_per_mol": {"298 K": 211, "500 K": 242, "700 K": 271}, "D3(BJ)_dispersion's_part_of_PBE0's_value_kJ_per_mol": -15.3}, "saddle_in_PBE0-D3(BJ)": {"imaginary_wavenumber_cm⁻¹": 1470, "breaking": [{"bond": "N–H", "length_Å": 1.243, "order": 0.48}, {"bond": "Sn–C", "length_Å": 2.618, "order": 0.26}], "forming": [{"bond": "C–H", "length_Å": 1.47, "order": 0.37}, {"bond": "Sn–N", "length_Å": 2.178, "order": 0.51}], "moving_hydrogen's_intrinsic_charge_e": 0.27, "centre's_intrinsic_charge_e": 1.5, "atoms_Å": "Sn 0.000 0.000 0.000; C -1.855 -0.491 -1.781; H -1.098 -0.306 -2.546; H -2.779 -0.049 -2.175; H -2.005 -1.572 -1.721; C 0.516 -2.952 -0.113; N 0.895 -1.690 -0.696; C 1.175 -1.792 -2.105; H 1.324 -3.685 -0.240; H 0.342 -2.840 0.960; H -0.390 -3.389 -0.565; H 1.434 -0.815 -2.520; H 0.338 -2.197 -2.694; H 2.037 -2.453 -2.266; C 1.974 2.146 -0.499; N 0.620 1.750 -0.805; C 0.168 2.249 -2.077; H 2.276 1.760 0.477; H 2.050 3.241 -0.459; H 2.708 1.796 -1.243; H -0.869 1.969 -2.261; H 0.223 3.345 -2.089; H 0.770 1.888 -2.928; C 2.101 -0.677 2.097; N 0.798 -0.109 1.870; C 0.430 0.824 2.898; H 2.384 -1.329 1.271; H 2.884 0.093 2.202; H 2.115 -1.270 3.023; H -0.569 1.229 2.726; H 0.420 0.339 3.885; H 1.124 1.679 2.969; N -2.000 0.502 0.701; H -2.145 0.102 -0.467; H -2.403 -0.041 1.457; H -2.156 1.488 0.877"}}, "rates": {"method": "Transition-state theory for this one path, with no tunnelling or recrossing, for a free precursor molecule in 100 Pa of the co-reactant. It's capped where the step or its reverse would outrun the collisions of hard spheres 5 Å across. Where the two bind by over about 90 kJ/mol, most of the precursor can be held as their complex, and reacts more slowly than this. It's the forward rate alone, in the high-pressure limit, so a small molecule at a reactor's pressure can be far slower, and a surface far faster. The rates aren't checked against measurements, and an error of 10 kJ/mol changes one 8-fold at 300 °C. The methods share their entropies, whose error can be tenfold too, and isn't in the spread.", "200 °C": {"log10_of_the_rate_per_s": {"ωB97M-V": -16.3, "PBE0-D3(BJ)": -14.9, "r²SCAN-D4": -13.7, "ωB97M(2)": -16.7, "CCSD(T)": -16.7}, "spread_across_methods_in_powers_of_ten": 3.0, "in_ωB97M-V": {"set_by": "the saddle", "ΔH_kJ_per_mol": 165, "log10_of_the_prefactor_of_exp(−ΔH/RT)_per_s": 1.9}}, "300 °C": {"log10_of_the_rate_per_s": {"ωB97M-V": -13.0, "PBE0-D3(BJ)": -11.9, "r²SCAN-D4": -10.9, "ωB97M(2)": -13.3, "CCSD(T)": -13.4}, "spread_across_methods_in_powers_of_ten": 2.5, "in_ωB97M-V": {"set_by": "the saddle", "ΔH_kJ_per_mol": 166, "log10_of_the_prefactor_of_exp(−ΔH/RT)_per_s": 2.1}}, "400 °C": {"log10_of_the_rate_per_s": {"ωB97M-V": -10.6, "PBE0-D3(BJ)": -9.7, "r²SCAN-D4": -8.8, "ωB97M(2)": -10.9, "CCSD(T)": -10.9}, "spread_across_methods_in_powers_of_ten": 2.1, "in_ωB97M-V": {"set_by": "the saddle", "ΔH_kJ_per_mol": 167, "log10_of_the_prefactor_of_exp(−ΔH/RT)_per_s": 2.3}}}, "species": [{"species": "SnMe(NMe2)3", "name": "tris(dimethylamido)(methyl)tin", "formula": "C7H21N3Sn", "spin": "singlet", "starts_relaxed": {"by the learned potential": 32, "by DFT, until clearly higher": 2}, "in_PBE0-D3(BJ)": {"bonds_to_the_centre": [{"ligand": "Me", "count": 1, "distances_Å": {"Sn–C": 2.135}, "bond_order": 0.85, "relaxed_force_constant_N_per_m": 215, "ligand's_intrinsic_charge_e": -0.27}, {"ligand": "NMe2", "count": 3, "distances_Å": {"Sn–N": 2.029}, "bond_order": 0.77, "relaxed_force_constant_N_per_m": 253, "ligand's_intrinsic_charge_e": -0.39}], "angles_degrees": {"C–Sn–N": [109, 120], "N–Sn–N": [101, 117]}, "centre's_charge_e": {"intrinsic": 1.41, "Bader": 2.02}, "dipole_moment_D": 1.13, "highest_filled_level_eV": -5.62, "orbital_gap_eV": 5.24, "zero_point_energy_kJ_per_mol": 736.8, "entropy_at_298_K_J_per_mol_K": 565, "strongest_harmonic_infrared_bands_[cm⁻¹,km/mol]": [[990, 306], [1238, 157], [2946, 544], [2953, 164], [3001, 378]], "atoms_Å": "Sn 0.000 0.000 0.000; C -2.044 -0.617 -0.021; H -2.443 -0.595 -1.034; H -2.629 0.054 0.607; H -2.119 -1.631 0.369; C 2.523 -1.122 -1.170; N 1.104 -1.344 -1.045; C 0.540 -1.993 -2.200; H 2.790 -0.503 -2.042; H 2.913 -0.628 -0.277; H 3.054 -2.077 -1.278; H -0.533 -2.155 -2.071; H 1.001 -2.978 -2.351; H 0.683 -1.425 -3.134; C 1.402 2.573 -0.637; N 0.108 1.942 -0.578; C -0.800 2.444 -1.576; H 2.062 2.165 0.132; H 1.312 3.653 -0.457; H 1.902 2.448 -1.611; H -1.774 1.954 -1.500; H -0.969 3.521 -1.437; H -0.436 2.307 -2.608; C 1.440 -1.167 2.366; N 1.013 0.060 1.745; C 0.744 1.111 2.692; H 1.615 -1.938 1.613; H 2.381 -1.015 2.912; H 0.708 -1.561 3.091; H 0.408 2.013 2.178; H -0.025 0.837 3.434; H 1.653 1.365 3.254"}}, {"species": "NH3", "name": "ammonia", "formula": "H3N", "smiles": "N", "spin": "singlet"}, {"species": "Sn(NH2)(NMe2)3", "name": "amidotris(dimethylamido)tin", "formula": "C6H20N4Sn", "spin": "singlet", "starts_relaxed": {"by the learned potential": 32, "by DFT, until clearly higher": 2}, "in_PBE0-D3(BJ)": {"bonds_to_the_centre": [{"ligand": "NH2", "count": 1, "distances_Å": {"Sn–N": 2.03}, "bond_order": 0.82, "relaxed_force_constant_N_per_m": 256, "ligand's_intrinsic_charge_e": -0.38}, {"ligand": "NMe2", "count": 3, "distances_Å": {"Sn–N": 2.019}, "bond_order": 0.78, "relaxed_force_constant_N_per_m": 261, "ligand's_intrinsic_charge_e": -0.37}], "angles_degrees": {"N–Sn–N": [103, 104, 121, 122]}, "centre's_charge_e": {"intrinsic": 1.5, "Bader": 2.17}, "dipole_moment_D": 0.59, "highest_filled_level_eV": -5.75, "orbital_gap_eV": 5.24, "zero_point_energy_kJ_per_mol": 709.8, "entropy_at_298_K_J_per_mol_K": 559, "strongest_harmonic_infrared_bands_[cm⁻¹,km/mol]": [[547, 167], [991, 314], [1234, 193], [2954, 673], [3007, 356]], "atoms_Å": "Sn 0.000 0.000 0.000; N -0.988 1.769 0.130; H -1.475 1.883 1.010; H -1.666 1.892 -0.610; C 1.823 1.211 2.052; N 1.190 -0.015 1.632; C 2.002 -1.178 1.890; H 2.812 1.363 1.591; H 1.972 1.211 3.140; H 1.204 2.074 1.802; H 2.169 -1.297 2.969; H 1.507 -2.083 1.531; H 2.994 -1.125 1.413; C -1.464 -2.236 1.366; N -0.950 -1.778 0.099; C -1.745 -2.219 -1.020; H -0.859 -1.854 2.190; H -1.442 -3.333 1.415; H -2.507 -1.927 1.542; H -1.347 -1.825 -1.956; H -2.800 -1.910 -0.945; H -1.735 -3.315 -1.088; C 1.290 1.240 -2.410; N 0.774 0.008 -1.865; C 1.501 -1.150 -2.323; H 2.360 1.389 -2.195; H 1.177 1.253 -3.502; H 0.748 2.099 -2.011; H 2.578 -1.100 -2.094; H 1.106 -2.061 -1.868; H 1.408 -1.256 -3.412"}}, {"species": "CH4", "name": "methane", "formula": "CH4", "smiles": "C", "spin": "singlet"}], "run_times": ["search over shapes, conformers and spins, with the learned potential OrbMol-v2, 4 runs (4 to 32 atoms): 11 to 840 s each on 4 vCPUs (AMD EPYC).", "PBE0-D3(BJ) relaxations and vibrations, in the DFT code, 2 runs (31 to 32 atoms): 198 to 274 s each on 16 vCPUs (AMD EPYC).", "single points in four functionals, with PBE0's charges and bond orders, in the DFT code, 3 runs (31 to 36 atoms): 86 to 134 s each on 16 vCPUs (AMD EPYC).", "PBE0-D3(BJ) relaxations and vibrations, in the DFT code, 2 runs (4 to 5 atoms): 7 s each on 4 vCPUs (AMD EPYC).", "single points in four functionals, with PBE0's charges and bond orders, in the DFT code, 2 runs (4 to 5 atoms): 14 to 15 s each on 4 vCPUs (AMD EPYC).", "PBE0 single points without and with spin–orbit coupling, in the DFT code, 2 runs (31 to 32 atoms): 15 to 19 s each on 8 vCPUs (AMD EPYC).", "CCSD(T) in a triple-zeta basis, and MP2 in a quadruple-zeta one, in the DFT code, 2 runs (31 to 32 atoms): 59 s each on one H200.", "PBE0 single points without and with spin–orbit coupling, in the DFT code, 2 runs (4 to 5 atoms): 3 s each on 4 vCPUs (AMD EPYC).", "CCSD(T) in a triple-zeta basis, and MP2 in a quadruple-zeta one, in the DFT code, 2 runs (4 to 5 atoms): 3 to 5 s each on 4 vCPUs (AMD EPYC).", "search for the saddle point, with the learned potential OrbMol-v2 (36 atoms): 1,150 s on 4 vCPUs (Intel Xeon).", "PBE0-D3(BJ) saddle search and vibrations, in the DFT code (36 atoms): 228 s on 16 vCPUs (AMD EPYC).", "PBE0 single points without and with spin–orbit coupling, in the DFT code (36 atoms): 14 s on 16 vCPUs (AMD EPYC).", "CCSD(T) in a triple-zeta basis, and MP2 in a quadruple-zeta one, in the DFT code (36 atoms): 68 s on one H100."]}